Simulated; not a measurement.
{"formula": "Cd3ZnS4", "space_group": "P-43m", "property": "refractive index and optical absorption", "method": {"name": "r²SCAN by independent particles, moved to HSE06's gap, without excitons, local fields, phonons or spin–orbit coupling", "program": "dft", "known_error": "In our tests on 54 crystals with direct gaps over 1.2 eV, it missed the refractive index measured below the gap by 3% on average, while Abbe numbers were about a quarter too high, and absorption near the edge was often only half the measured."}, "notes": ["The onsets share the error of HSE06's gap. In our tests on 150 semiconductors to which it gave 1 to 4 eV, HSE06 missed the measured gap by 0.3 eV on average, and was up to about 1 eV too narrow in ionic ones.", "The remaining notes are on the crystal's structure and ground state.", "The gap in r²SCAN is typically 20 to 30% too narrow, by our tests."], "caution": "Some of these results are doubtful; see the notes after them.", "values": {"refractive_index_at_long_wavelengths": 2.29, "electronic_permittivity": 5.27, "refractive_index_at_589_nm": 2.46, "abbe_number": null, "onset_of_direct_absorption_at_1_per_μm_eV": 2.35, "onset_above_band_gap_eV": 0.02, "onset_of_direct_absorption_at_10_per_μm_eV": 3.52, "direct_absorption_at_589_nm_per_μm": 0, "efficiency_of_an_ideal_solar_cell_0.5_μm_thick_by_direct_absorption_percent": 15.1}, "structure": {"cell": {"a": 5.753}, "sites": [["Cd", "3c", 0, 0.5, 0.5], ["Zn", "1a", 0, 0, 0], ["S", "4e", 0.2365, 0.2365, 0.2365]], "relaxed_in": "r²SCAN", "starting_structure": "a calculated one from the Materials Project"}, "ground_state": {"method": "r²SCAN", "program": "dft", "energy_above_hull_meV_per_atom": 13, "magnetic_order": "none"}, "notes_on_the_results": {"notes": ["Every transition is moved up by 0.59 eV, which makes the least direct gap 2.33 eV, as in HSE06. That is also its band gap.", "The transition across r²SCAN's least direct gap, at Γ, is allowed: its Kane energy 2|p|²/m is 8.9 eV, as a mean over polarisations. That is summed over the 3 transitions within about 0.03 eV of the lowest.", "Up to 9 eV, the mean ε₂, smoothed, has peaks of 10 at 6.7 eV and 7.6 at 8.2 eV.", "The index rises by 0.1622 from 656 to 486 nm, for an Abbe number of 9.0, which doesn't count, since the crystal absorbs at or near those wavelengths.", "Sunlight (AM1.5G) offers 8.5 mA/cm² above the band gap of 2.33 eV, of which a film 500 nm thick on a mirror, with no reflection at its front, absorbs 8.1. With only the radiative loss of a perfect absorber with that gap, a film's efficiency would be 15.1%."]}, "run_times": {"this_property": ["HSE06 single point (8 atoms, 54 k-points): 8 s on 16 vCPUs (AMD EPYC).", "r²SCAN single point with independent-particle optics, 2 runs (8 atoms, 5×5×5 k-mesh): 8 s (1 k-point for the optics, 15 empty bands) and 73 s (36 empty bands) on 4 vCPUs (Intel Xeon).", "Together these used 7.5 vCPU-minutes."]}}